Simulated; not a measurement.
{"formula": "La2Ni2Ge2C", "space_group": "C2/m", "property": "electric field gradients and quadrupole couplings", "method": {"name": "r²SCAN", "program": "our DFT code", "known_error": "In our tests on 74 crystals, 83 quadrupole couplings of various elements lay typically 10% from the measured ones, and within 25% four times in five, though small ones can be far off."}, "notes": ["The gradients are for atoms at rest. Vzz is the tensor's principal value of largest size. A coupling is the size of eQVzz/h, for the isotope's tabulated quadrupole moment Q (Stone, IAEA, INDC(NDS)-0833, 2021).", "The gradient at Ni is less sure than the known error says. In our repeats of gradients over 0.3 × 10²¹ V/m² that passed our other checks, our DFT code's and VASP's sizes differed by over a quarter at 17 of 48 sites of Ni and 12 of 44 of Ir, against 4% of all others."], "caution": "Some of these results are doubtful; see the notes after them.", "values": {"sites": {"La": {"Vzz_1e21_V_per_m2": 7.04, "asymmetry": 0.71, "Vzz_axis": "at 79° to its shortest bond (to C)", "isotope": "139La", "quadrupole_coupling_size_MHz": 35.1, "highest_NQR_line_MHz": 7.11}, "Ni": {"Vzz_1e21_V_per_m2": 2.7, "asymmetry": 0.54, "isotope": "61Ni", "quadrupole_coupling_size_MHz": 10.6, "highest_NQR_line_MHz": 5.53}, "Ge": {"Vzz_1e21_V_per_m2": 8.92, "asymmetry": 0.53, "isotope": "73Ge", "quadrupole_coupling_size_MHz": 42.3, "highest_NQR_line_MHz": 6.89}, "C": {"Vzz_1e21_V_per_m2": -1.88, "asymmetry": 0.34}}}, "structure": {"cell": {"a": 11.22, "b": 4.132, "c": 7.122, "beta": 127.67}, "sites": [["La", "4i", 0.4431, 0, 0.1871], ["Ni", "4i", 0.1861, 0, 0.2696], ["Ge", "4i", 0.184, 0, 0.6094], ["C", "2a", 0, 0, 0]], "relaxed_in": "r²SCAN", "starting_structure": "a calculated one from the Alexandria database"}, "ground_state": {"method": "r²SCAN", "program": "our DFT code", "energy_above_hull_meV_per_atom": 62, "magnetic_order": "none"}, "notes_on_the_results": {"notes": ["At Ni, Ge and C, a coarser mesh of k-points may change the gradient by up to a quarter, or by 0.04 × 10²¹ V/m² where it is small."]}, "run_times": {"this_property": ["Our DFT code, r²SCAN single point with electric field gradients, 2 runs (7 atoms): 35 s (1,536 k-points) and 74 s (3,200 k-points) on 16 vCPUs (Intel Xeon)."]}}